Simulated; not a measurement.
{"formula": "PtGe", "space_group": "Pnma", "property": "an error bar on a formation energy", "method": {"name": "BEEF-vdW's ensemble, starting from the crystal as relaxed in r²SCAN", "program": "VASP 6.6.1", "settings": {"compare": "elements"}, "run_in": "BEEF-vdW", "as_run": ["Energies in BEEF-vdW, by VASP. Each spread is one standard deviation over its ensemble of functionals, with the structures and densities held.", "The crystal was relaxed again in BEEF-vdW, without spin, as its ground state had no moments, and its volume grew by 4.9%."], "by_quantity": ["formation energy: BEEF-vdW, with its ensemble's spread"], "in_general": "The crystal, its elements and competing phases are relaxed in BEEF-vdW, which has an ensemble of variants (Wellendorff et al., 2012). All variants are GGAs with the same dispersion, so their spread misses shared errors. Of our 124 nonmagnetic compounds, 65% had a measured enthalpy within one spread. BEEF-vdW's formation enthalpies averaged 0.18 eV per atom too shallow for insulators, 0.12 for carbides, nitrides and borides, and about right for intermetallics. VASP gives the energies, their parts, forces and stresses, and ASE makes the ensemble's members from the parts. Our own scripts step the structures to their minima, take differences between phases, and work out the members' spread and shares."}, "notes": ["Energies in BEEF-vdW, by VASP. Each spread is one standard deviation over its ensemble of functionals, with the structures and densities held.", "It wasn't set against any competing phase."], "values": {"formation_energy_in_BEEF-vdW_in_eV_per_atom": -0.414, "spread_of_the_formation_energy_over_BEEF-vdW's_ensemble_in_eV_per_atom": 0.107}, "structure": {"cell": {"a": 5.777, "b": 3.712, "c": 6.125}, "sites": [["Pt", "4c", 0.003, 0.25, 0.1935], ["Ge", "4c", 0.3131, 0.25, 0.9129]], "relaxed_in": "r²SCAN", "starting_structure": "a measured one from the Crystallography Open Database"}, "notes_on_the_results": {"notes": ["The crystal was relaxed again in BEEF-vdW, without spin, as its ground state had no moments, and its volume grew by 4.9%.", "Formation energy: −0.414 eV per atom, with a spread of 0.107, from fcc Pt (space group Fm-3m, ferromagnetic in BEEF-vdW, unlike the real metal) and Ge (space group Fd-3m)."], "on_the_method": {"uncertainty_of_the_calculation": {"formation energy": "0.11 eV per atom"}}}, "run_times": {"this_calculation": ["VASP, BEEF-vdW single point, 2 runs (8 atoms): 25 s (54 k-points, light settings) and 1.8 min (320 k-points) on 16 vCPUs (AMD EPYC).", "The learned potential PET-OMat, finite-difference Hessian to precondition DFT's relaxation, 2 runs (8 atoms): 10 to 11 s each on 4 vCPUs (AMD EPYC).", "VASP, BEEF-vdW relaxation, 2 runs (8 atoms): 5.0 min (320 k-points, 4 steps) and 5.1 min (144 k-points, 5 steps) on 16 vCPUs.", "VASP, BEEF-vdW single point with its error ensemble, 3 runs: from 20 s (2 atoms, 13×13×13 k-mesh) to 2.5 min (8 atoms, 320 k-points) on 16 vCPUs, summing to 3.3 min.", "Together these used 4.2 vCPU-hours."]}}